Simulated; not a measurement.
{"formula": "Zr2Ni4AlSi3", "space_group": "P-4m2", "property": "optical response and colour of a metal", "method": {"name": "r²SCAN", "program": "dft", "known_error": "In our tests on 21 metals, its reflectance near 633 nm missed the measured one by 4 percentage points in the median, but by 19 to 28 in copper, TiN and AuAl₂, and in an earlier test by 38 in VN."}, "notes": ["The spectrum is that of independent particles, without local fields or spin–orbit coupling. The free electrons' damping isn't calculated, but taken as 0.1 eV. The transitions between bands are smeared by 0.1 eV, and their lifetimes, which would smooth peaks and dips, are left out.", "A reflectance is a flat surface's at normal incidence, and the colour is that of its mirror reflection in daylight. They and ε are means over polarisations. The film is free-standing and has that mean ε, and the sunlight is AM1.5G. The sphere is far smaller than the wavelength, and a value for a range is a mean over photon energy.", "The lowest plasmon is taken as the first energy at which ε₁ rises through zero with an ε₂ under 2, or under 5 if that zero is sharp. The strongest peak of energy loss can lie far higher. Over 8 eV ε₁ often grazes zero, so the plasmon can be many eV wide, and another zero could have counted. Its energy hasn't been tested against measurement."], "structure": {"cell": {"a": 3.816, "c": 9.457}, "sites": [["Zr", "2g", 0, 0.5, 0.2448], ["Ni", "1a", 0, 0, 0], ["Ni", "1b", 0.5, 0.5, 0], ["Ni", "2g", 0, 0.5, 0.636], ["Al", "1c", 0.5, 0.5, 0.5], ["Si", "1d", 0, 0, 0.5], ["Si", "2g", 0, 0.5, 0.8676]], "relaxed_in": "r²SCAN", "starting_structure": "a calculated one from the Alexandria database"}, "values": {"unscreened_plasma_energy_of_free_electrons_eV": 4.39, "least_unscreened_plasma_energy_over_polarisations_eV": 3.95, "polarisation_of_plasmon_and_onset": "across c", "lowest_plasmon_eV": 18.54, "interband_onset_eV": null, "reflectance_percent": {"450 nm": 44, "550 nm": 43, "633 nm": 47, "650 nm": 47}, "permittivity_at_633_nm": {"ε1": 2.7, "ε2": 15}, "interband_ε2": {"0.5 eV": 51, "0.75 eV": 37, "1 eV": 27, "1.25 eV": 21, "1.5 eV": 15, "2 eV": 15, "3 eV": 15, "5 eV": 9.3}, "colour_CIELAB": {"L*": 72, "a*": 3, "b*": 0, "C*": 3}, "sunlight_absorbed_by_an_opaque_piece_percent": 46, "daylight_through_a_10_nm_film_percent": 31, "width_of_hyperbolic_range_eV": 0.0, "absorption_of_a_small_sphere_in_water_um2_per_um3": {"400 to 700 nm": 14, "700 to 1350 nm": 7.3}, "mean_interband_ε2_from_800_to_2500_nm": 28}, "ground_state": {"method": "r²SCAN", "program": "dft", "energy_above_hull_meV_per_atom": 37, "magnetic_order": "none"}, "notes_on_the_results": {"notes": ["The free electrons' plasma energy is 4.39 eV (4.6 across c and 3.9 along c). The plasmon is given for light polarised across c, where the crystal conducts best. That polarisation's ε₁ first rises through zero at 1.41 eV, but with an ε₂ of 16 that is too damped to count as a plasmon. The lowest zero that is sharp, or has little loss, is the plasmon at 18.54 eV.", "For light polarised across c, the ε₂ of the transitions between bands is already over 1 at 0.3 eV, the lowest energy that is looked at, so no onset is given. A clear window, in which it stays under 1 just above the plasmon, is looked for only where the plasmon lies under 5 eV.", "The absorption of a small sphere of it in water has no strong, clear peak between 0.5 and 5 eV, but rises to 51 μm² per μm³ by 5 eV. The sphere's plasmon needs ε₁ near −3.5 and a small ε₂.", "From 3.97 eV to 4.61 eV, ε₁ is negative for one polarisation and positive for another, and that is the widest of several such stretches. But to count as hyperbolic it has to be larger in size than ε₂ in both, and no such range is 0.05 eV wide. Within that stretch it comes nearest at 4.06 eV, where ε is 0.55 + 12i across c and −0.60 + 13i along c."]}, "run_times": {"this_property": ["r²SCAN single point with independent-particle optics (10 atoms, 432 k-points, 132 bands, k·p interpolation between the k-points): 1.9 min on 4 vCPUs (AMD EPYC)."]}}